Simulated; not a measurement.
{"material": "A free film of polar orthorhombic (Pmn2₁) HfO2 with (011) faces, 5 layers of cations thick, at its crystal's own lattice, with 1 × (OH⁻ added on the polarisation's positive face and H⁺ added on its negative one) in the cell", "series": ["A free film of polar orthorhombic (Pmn2₁) HfO2 with (011) faces, 5 layers of cations thick, at its crystal's own lattice. What changes is what cancels the polarisation's bound charge."], "method": "Plane-wave PAW DFT in VASP 6.6.1, with static nuclei and a 600 eV cutoff, on a neutral periodic film of Hf20O41H2 with 14 Å of vacuum and a dipole correction. It was cut from the crystal's r²SCAN+rVV10 structure (indexed on a cell of 3.406, 5.131 and 3.787 Å at 90.0°, 90.0° and 90.0°), with a face of 6.811 × 7.230 Å at 61.9°. Energies are on a 1×2 k-mesh that is shifted off Γ. Levels are on a 2×2 one with Γ, which can miss a band's edge, and so are HSE06's energies, as differences from r²SCAN+rVV10's. One-shot HSE06 is HSE06's energy and levels on r²SCAN+rVV10's orbitals, without self-consistency. There is no vibrational energy, substrate or electrode. The learned potential PET-MAD, with an electrostatic term of ours, relaxed 792 arrangements of a face on 1 cut of the crystal, with the inside held, and then 48 whole films. With its steps, r²SCAN+rVV10 relaxed 6 structures, and this is the lowest. The others ended +0.09, +0.10, +0.11, +0.12 and +0.22 eV from it. No larger cell was searched, and no other phase unless the film fell into it. Every atom was free, with no symmetry. The other functionals' values are single points on that structure and on its crystal's. By our own marks, a film keeps its phase if at most a twentieth of its middle layers' bonds break, as few are new, and as vectors they lie within 0.35 Å of the crystal's on average. A bond that moves by over 1.2 Å counts as broken.", "known_errors": ["We have no measured energy for this sort of ending.", "The crystals' ionisation energies in HSE06, one-shot or self-consistent, against 9 from photoemission on oxides and GaN: 7% off on average (our mark is 10%), and 3 are too large in size; the changes between them are 71% off (mark 50%), and 24 of 27 go the right way. This missed our marks.", "A search with twice the effort, from another seed, found a lower form, by over 0.02 J/m², in 3 of 34 films with an ending or moved ions that keep their phase. The largest gain was 0.09 J/m², or 8% of their mean surface energy.", "The records give the forms so found, but a film with no such start may have missed as much.", "With hydrogen on the faces, the levels depend on which of several nearly tied arrangements is lowest. In 33 of our first 94 watered films with several forms, those within 0.1 eV of each other differed by over 0.5 eV in the vacuum's step, and by up to 1.9 eV, or 30% of an ionisation energy.", "In PBEsol, Quantum ESPRESSO's energies for each area differ from VASP's by 1.1% on average, in 82 of our bare films.", "On average over the 348 of our bare HfO2 films that had both, one-shot HSE06 differs from self-consistent HSE06 by 0.3% in the energy for each area, +0.05 eV (+0.6%) in the ionisation energy and +0.13 eV (+2.5%) in the gap.", "Another code, our DFT code, with its own PAW files, puts the polar, antipolar and tetragonal crystals' r²SCAN+rVV10 energies over the monoclinic's within 2.1 meV per cation of VASP's, and within 3.5%."], "doubts": ["Some of these results are doubtful; see the notes after them."], "thickness_at_the_crystal's_density_nm": 1.52, "r²SCAN+rVV10_phase": "Of the 50 bonds that its middle has as cut, it has broken 5, and it has made 3 new. As vectors they lie 0.61 Å from the crystal's. The coordination there is 6.7. So it has left its phase, as it was cut. Of the compound's crystals that we calculated, each turned and strained to fit, the nearest to its middle is polar orthorhombic (Pca2₁), with the atoms a root-mean-square 0.13 Å off, and the next is rhombohedral (R3), at 0.34 Å.", "energies": {"about": "The film's energy over that of its crystal and the gases, for the area of its two faces, so it's their mean. The cell takes up 1 H2O, as free molecules at 0 K.", "excess_energy_J_per_m2": {"r²SCAN+rVV10": 1.119, "r²SCAN": 0.917, "PBEsol": 0.852, "LDA": 0.984, "one-shot HSE06": 0.83, "spread_as_percent_of_the_main_value": 26}, "the_compound's_usual_phase": "monoclinic (P2₁/c)", "the_film's_energy_over_that_phase's_crystal_and_the_gases_meV_per_cation": {"r²SCAN+rVV10": 413.4, "r²SCAN": 373.6, "PBEsol": 346.2, "LDA": 367.7, "one-shot HSE06": 361.1}, "its_own_crystal's_part_of_that_meV_per_cation": {"r²SCAN+rVV10": 109.9, "r²SCAN": 125.0, "PBEsol": 115.1, "LDA": 101.0, "one-shot HSE06": 136.2}, "energy_of_the_change_from_the_bare_film_eV": {"for": "each pair of charges", "r²SCAN+rVV10": -0.503, "r²SCAN": 0.018, "PBEsol": -0.09, "LDA": -0.827, "one-shot HSE06": 0.531, "methods_agree_on_the_sign": "no"}}, "r²SCAN+rVV10_stress": {"about": "The film's stress beyond its crystal's, as the mean of its two faces. It's positive where a face would shrink, and x is along the cell's first axis.", "excess_stress_N_per_m": {"xx": 1.28, "yy": 1.53, "xy": -0.72}}, "r²SCAN+rVV10_polarisation": {"the_crystal's_bound_charge_by_formal_charges": "1.33 e on each face of the cell (49 μC/cm²), positive on the top", "opposite_charge_of_the_moved_ions_e": 1}, "levels_eV": {"the_top's_vacuum_over_the_bottom's": {"r²SCAN+rVV10": -1.17, "r²SCAN": -1.17, "PBEsol": -1.07, "LDA": -1.07}, "about_the_edges": "Against the vacuum beside each face. The film's own edges are its last filled and first empty levels, wherever in the film they lie.", "the_film's_own_edges": {"r²SCAN+rVV10": {"top": {"ionisation_energy": 5.48, "electron_affinity": 1.42}, "bottom": {"ionisation_energy": 6.65, "electron_affinity": 2.59}, "gap": 4.06}, "one-shot HSE06": {"top": {"ionisation_energy": 6.24, "electron_affinity": 1.17}, "bottom": {"ionisation_energy": 7.4, "electron_affinity": 2.33}, "gap": 5.07}}}, "r²SCAN+rVV10_structure": {"about": "Coordinations are Hoppe's effective ones, with their weighted bond lengths. An anion's charge is Bader's, with its hydrogens'. A face's anions are those down to 1.2 Å under its outer layer of cations.", "space_group_within_0.05_A": "P1", "its_cut_leaves_two_like_faces": false, "the_crystal": {"coordination": 6.7, "bond_A": 2.128, "bader_charge_e": 2.66, "anions": ["4 O on 3 cations at 2.09 Å, -1.32 e", "4 O on 4 cations at 2.19 Å, -1.35 e"]}, "layers_of_cations_from_the_top": {"coordination": [5.9, 6.9, 6.7, 6.8, 6.3], "bond_A": [2.112, 2.136, 2.124, 2.121, 2.134], "bader_charge_e": [2.63, 2.66, 2.65, 2.66, 2.64]}, "spacings_between_them_A": [3.105, 2.982, 2.986, 2.979], "their_changes_from_the_crystal's_percent": [1.9, -2.1, -2.0, -2.2], "each_face's_anions_and_any_foreign_ones_inside": {"top": ["5 O on 3 cations at 2.14 Å, -1.33 e", "2 O on 4 cations at 2.18 Å, -1.34 e", "1 OH on 2 cations at 2.20 Å, -0.70 e"], "bottom": ["4 O on 3 cations at 2.15 Å, -1.31 e", "3 O on 4 cations at 2.19 Å, -1.34 e", "1 OH on 2 cations at 2.15 Å, -0.68 e"]}, "cell_A": [[6.811, 0.0, 0.0], [3.406, 6.378, 0.0], [0.0, 0.0, 29.9]], "fractional_positions": {"H": "0.9075 0.5035 0.7665; 0.4765 0.5711 0.2335", "O": "0.9773 0.3862 0.7464; 0.4701 0.5212 0.7288; 0.4196 0.0469 0.7252; 0.0525 0.7070 0.7191; 0.9663 0.0697 0.6997; 0.6381 0.7092 0.6797; 0.5624 0.2387 0.6709; 0.0676 0.3857 0.6615; 0.2933 0.7322 0.6412; 0.8180 0.8725 0.6287; 0.7397 0.3979 0.6202; 0.3856 0.0491 0.6187; 0.3040 0.4081 0.5855; 0.9750 0.0484 0.5765; 0.8971 0.5784 0.5687; 0.3923 0.7321 0.5576; 0.6232 0.9845 0.5481; 0.6697 0.3313 0.5296; 0.1471 0.2117 0.5267; 0.0831 0.7280 0.5158; 0.6487 0.7050 0.4858; 0.3215 0.3575 0.4740; 0.2463 0.9022 0.4675; 0.7371 0.0309 0.4613; 0.9207 0.3092 0.4537; 0.0004 0.6296 0.4296; 0.4857 0.5353 0.4255; 0.4338 0.0444 0.4144; 0.9866 0.0304 0.3913; 0.6627 0.6867 0.3715; 0.5948 0.2318 0.3672; 0.1033 0.3192 0.3596; 0.2285 0.6328 0.3588; 0.8207 0.8811 0.3269; 0.2997 0.9194 0.3268; 0.7667 0.3932 0.3130; 0.3399 0.3902 0.2875; 0.4941 0.0230 0.2700; 0.9461 0.5867 0.2694; 0.9806 0.0500 0.2678; 0.4219 0.6839 0.2548", "Hf": "0.2618 0.3761 0.7106; 0.2904 0.8254 0.7027; 0.7465 0.9264 0.6940; 0.7660 0.3837 0.6902; 0.5926 0.7431 0.6041; 0.0843 0.2699 0.5957; 0.6177 0.1876 0.5954; 0.1063 0.7246 0.5868; 0.9443 0.0699 0.5027; 0.4311 0.5799 0.4960; 0.9728 0.5140 0.4948; 0.4546 0.0308 0.4897; 0.2947 0.3846 0.4028; 0.7789 0.8978 0.3979; 0.3158 0.8360 0.3945; 0.8007 0.3589 0.3887; 0.6448 0.7251 0.2998; 0.6660 0.1726 0.2971; 0.1514 0.2193 0.2942; 0.1437 0.7143 0.2942"}}, "notes_on_the_results": {"doubts": ["This film has left the phase that it was cut from, so its values are those of what it became, and its energy for each area isn't that phase's surface energy. ", "The bare film leaves this phase, so the energy of the change from it includes that, and is only rough. "]}, "run_times": ["a crystal's r²SCAN+rVV10 relaxation in VASP, with steps from PET-MAD, 6 runs (12 atoms): 264 to 519 s each on 8 vCPUs (AMD EPYC).", "a search of the faces with the learned potential PET-MAD, 5 runs (60 to 63 atoms): 339 to 1,068 s each on 16 vCPUs (AMD EPYC, Intel Xeon).", "a film's r²SCAN+rVV10 relaxation in VASP, with steps from PET-MAD, 15 runs (60 to 63 atoms): 771 to 5,672 s each on 16 vCPUs (AMD EPYC, Intel Xeon).", "relaxations with the learned potential PET-MAD, 2 runs (60 to 63 atoms): 53 to 72 s each on 8 vCPUs (AMD EPYC, Intel Xeon).", "a film's single points in VASP, in r²SCAN+rVV10, r²SCAN, PBEsol and the LDA, with Bader's charges by critic2, 2 runs (60 to 63 atoms): 788 to 1,109 s each on 16 vCPUs (AMD EPYC, Intel Xeon).", "a film's one-shot HSE06 single point in VASP, after one in r²SCAN+rVV10, 2 runs (60 to 63 atoms): 1,177 to 1,471 s each on 16 vCPUs (Intel Xeon).", "a crystal's single points in VASP, in r²SCAN+rVV10, r²SCAN, PBEsol and the LDA, with Bader's charges by critic2, 2 runs (12 atoms): 158 to 302 s each on 8 vCPUs (AMD EPYC, Intel Xeon).", "a crystal's one-shot HSE06 single point in VASP, after one in r²SCAN+rVV10, 3 runs (12 atoms): 135 to 183 s each on 8 vCPUs (AMD EPYC).", "a crystal's r²SCAN+rVV10 relaxation in VASP, with steps from PET-MAD, 3 runs (12 to 24 atoms): 415 to 482 s each on 16 vCPUs (AMD EPYC).", "a crystal's single points in VASP, in r²SCAN+rVV10, r²SCAN, PBEsol and the LDA, with Bader's charges by critic2 (12 atoms): 176 s on 16 vCPUs (AMD EPYC).", "a molecule's r²SCAN+rVV10 relaxation in VASP, and its single points in the other functionals (3 atoms): 457 s on 16 vCPUs (AMD EPYC)."]}